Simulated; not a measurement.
{"formula": "Ga2ZrBr4Cl2", "space_group": "C2/m", "property": "Bader charges", "method": {"name": "r²SCAN+rVV10, with Bader's analysis of the density", "program": "our DFT code", "known_error": "In our tests on over 100 crystals, our DFT code's and VASP's mean charges of an element differed by 0.01 e in the median, and by about 0.3 e at most, in perchlorates, where our DFT code's match a calculation with all the electrons."}, "notes": ["A Bader charge is not an oxidation state: in a salt it's usually smaller, and in an alloy it also counts how the atoms share the space.", "Our own script averages the atoms' charges, and gives any maximum of the density on a bond between two like atoms of a non-metal or metalloid to those atoms.", "The remaining notes are on the crystal's structure and ground state.", "The gap of a halide in r²SCAN+rVV10 is typically 25 to 35% too narrow, by our tests."], "caution": "The crystal's structure or ground state is in some doubt; see the notes after the results.", "structure": {"cell": {"a": 12.081, "b": 7.354, "c": 6.222, "beta": 101.63}, "sites": [["Ga", "4i", 0.2848, 0, 0.7699], ["Zr", "2a", 0, 0, 0], ["Br", "8j", 0.101, 0.2498, 0.8033], ["Cl", "4i", 0.1616, 0, 0.3082]], "relaxed_in": "r²SCAN+rVV10", "starting_structure": "a calculated one from the Alexandria database"}, "values": {"mean_charges_e": {"Ga": 0.73, "Zr": 2.32, "Br": -0.6, "Cl": -0.68}, "mean_basin_volumes_Å3": {"Ga": 26.9, "Zr": 12.3, "Br": 35.6, "Cl": 30.4}}, "ground_state": {"method": "r²SCAN+rVV10", "program": "our DFT code", "energy_above_hull_meV_per_atom": 65, "magnetic_order": "none"}, "notes_on_the_results": {"notes": ["The remaining notes are on the crystal's structure and ground state.", "The crystal's relaxation moved far from the starting structure."]}, "run_times": {"this_property": ["Our DFT code, r²SCAN+rVV10 single point with Bader charges (9 atoms, 150 k-points): 41 s on 4 vCPUs (Intel Xeon)."]}}